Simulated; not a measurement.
{"material": "amorphous SiO₂/largely crystalline HfO₂ with an oxide layer of 75% W and 25% Mo", "family": "dipole layers between amorphous silica and largely crystalline hafnia", "design": {"dopant": "W", "codopant": "Mo", "share": 25}, "added_cations_1e14_per_cm2": {"Mo": 1.81, "W": 5.44}, "method": "Learned potentials made this structure. NEP89 quenched the two films, and PET-MAD relaxed them, and then, with every mass set to 25 u, melted the middle of the stack at 5000 K, held it at 3200 K for 4.5 ps, cooled it to 1400 K in 9 ps and then to 100 K, and relaxed it. r²SCAN at 500 eV (PAW, Γ point, dipole correction) then relaxed it for up to 12 steps, towards 0.12 eV/Å. Atoms tagged 0 stayed where the potentials put them, and those tagged 2 moved as one body. The undoped stacks' and crystalline oxides' values were calculated beforehand in the DFT code, with the same PAW files. A threshold shift is the vacuum step of a blank, which is the same stack with a layer of HfO₂, less this stack's.", "check_against_measurements": "This method missed its check: for six elements, differences between mean shifts were 0.32 V off, where 0.25 was allowed and predicting no change gives 0.44. That supports a large change's direction, and not its size. The other quantities are unchecked. No measured shift was compared for Mo. No measured shift was compared for W.", "limits": "There is no silicon channel, gate metal or fixed charge, and the layer was put at the interface by hand. The potentials have no explicit long-range electrostatics. PET-MAD's energies favour large dipoles more than r²SCAN's do, so it probably exaggerates differences between layers. The slab's free faces can set its gap. The melt's height is fixed by an assumed volume for each oxide, which the added thickness mostly repeats.", "note": "This is one small glass. Its step scatters from glass to glass by 0.6 to 1.2 V, depending on the layer, so only the mean of many is a prediction. A state's shares are as the DFT code divides it among the atoms, and another division would give other shares.", "zero_of_the_shifts": "The blank only adds HfO₂ to HfO₂, which should shift nothing, yet its vacuum step lies 0.26 ± 0.05 V from that of the stack with no layer, for an unknown cause. So the zero of these shifts is unsure by about that much, and those from the blank were mostly more negative than the measured ones. This layer's mean shift is negative from the blank and positive from the stack with no layer, so the calculation doesn't show which way it moves a threshold.", "threshold_shift_of_all_cells_V": {"mean": -0.197, "standard_error": 0.074, "cells": 125, "mean_from_the_stack_with_no_layer": 0.069}, "r2SCAN": {"vacuum_step_hafnia_less_silica_eV": -1.141, "slab_gap_eV": 1.946, "highest_filled_state_shares": {"Si": 0.0, "O": 0.95, "Hf": 0.05, "Mo": 0.0, "W": 0.0}, "lowest_empty_state_shares": {"Si": 0.0, "O": 0.38, "Hf": 0.05, "Mo": 0.56, "W": 0.02}, "threshold_shift_V": -0.776, "largest_force_left_eV_per_angstrom": 0.08, "dopants": {"Mo": {"effective_coordination_number": 4.22, "oxygen_bond_angstrom": 1.795, "share_of_its_oxygens_on_Si": 0.11, "share_of_its_oxygens_on_Hf": 0.67}, "W": {"effective_coordination_number": 4.38, "oxygen_bond_angstrom": 1.834, "share_of_its_oxygens_on_Si": 0.23, "share_of_its_oxygens_on_Hf": 0.54}}, "Si_O_Si_bridges": 43, "oxygens_on_one_Si": 10, "O_O_bonds": 0}, "structure_from_the_learned_potentials": {"cell_angstrom": [10.5, 10.5, 31.0], "elements": "Si Si O O Si O Si O O O O O Si O O O Si O O O O Si O O Si O O O O O Si O O O O O O Si O O Si O O O Si O O O O O O Si O Si O O O Si O Si Si O Si Si Si Si Si O Si O Si O O O O Hf O Hf O O Hf O O Hf Hf Hf O Hf Hf O Hf O O O O O O O O Hf Hf O O O Hf Hf O Hf O O O O O Hf O O Hf Hf O O O Hf O O O O O Hf O O O Hf Hf O O O O Hf Hf Hf O O O O O O O Mo O W O O O W W O O O O O W W O O O O O O O O Mo O O W O O", "tags": "11101100101010010100111100111001100011101110011100100000011110100000011022212222111112112111122221212221221222112112221111211121112221221121212111111111111111111111111111111111", "positions_angstrom": [[0.641, 9.459, 13.713], [4.796, 8.244, 11.37], [9.554, 6.913, 10.309], [8.092, 8.083, 7.904], [0.156, 2.827, 9.271], [6.093, 0.51, 12.047], [3.524, 4.917, 7.929], [3.116, 3.634, 6.984], [0.537, 0.229, 12.728], [4.098, 6.416, 5.437], [2.697, 3.46, 17.178], [0.769, 2.7, 6.008], [3.877, 5.292, 10.883], [2.774, 8.664, 6.407], [2.64, 6.227, 7.57], [7.518, 1.71, 10.013], [5.498, 5.743, 6.069], [3.342, 4.676, 9.491], [1.29, 6.825, 5.481], [4.812, 10.078, 6.001], [6.085, 7.816, 12.303], [6.414, 8.306, 13.825], [3.97, 6.933, 10.852], [9.194, 6.904, 19.16], [6.309, 0.128, 6.195], [5.06, 5.32, 7.576], [5.177, 9.28, 10.144], [7.163, 7.093, 14.702], [8.008, 5.042, 11.582], [6.863, 2.955, 7.638], [2.055, 2.389, 6.964], [5.404, 4.811, 11.052], [0.548, 7.946, 13.101], [10.346, 6.828, 7.822], [1.585, 2.335, 8.522], [8.13, 5.674, 8.916], [3.614, 0.77, 10.999], [10.367, 1.553, 12.006], [5.093, 1.62, 9.277], [6.619, 6.899, 6.013], [1.795, 3.995, 13.001], [0.686, 2.866, 12.592], [0.404, 8.339, 17.622], [3.594, 10.123, 8.436], [2.75, 7.057, 6.176], [10.192, 4.206, 10.132], [4.993, 6.216, 16.061], [0.029, 1.646, 10.389], [6.418, 1.572, 5.436], [9.166, 7.465, 5.581], [8.766, 1.4, 12.283], [3.431, 10.082, 6.83], [10.021, 4.987, 6.071], [7.791, 7.989, 6.296], [2.642, 0.963, 6.466], [6.151, 4.342, 5.462], [6.517, 0.387, 7.78], [4.446, 0.332, 12.335], [3.998, 9.241, 12.37], [4.398, 0.192, 9.687], [6.554, 4.524, 12.142], [9.66, 3.036, 7.991], [8.978, 5.324, 10.317], [9.029, 7.041, 8.743], [10.364, 6.546, 6.211], [6.956, 3.012, 6.005], [6.589, 1.735, 8.666], [8.534, 3.008, 5.609], [9.867, 3.431, 6.416], [2.826, 4.564, 11.907], [7.264, 1.59, 11.652], [7.341, 9.453, 5.743], [5.974, 7.393, 25.558], [8.366, 9.142, 23.551], [3.166, 0.392, 25.505], [2.06, 9.226, 21.5], [5.645, 2.143, 23.747], [9.783, 0.389, 24.036], [5.973, 0.393, 25.558], [3.116, 9.143, 23.548], [7.209, 7.064, 18.573], [3.69, 9.143, 17.062], [9.516, 3.87, 21.926], [6.43, 1.888, 21.752], [3.985, 7.247, 17.447], [7.117, 9.142, 25.135], [5.259, 6.447, 18.935], [3.699, 10.156, 15.234], [4.532, 7.392, 24.031], [2.312, 6.918, 18.712], [8.797, 9.332, 21.252], [5.631, 3.606, 15.939], [7.306, 5.555, 20.201], [5.645, 5.642, 23.746], [3.116, 2.144, 23.549], [0.724, 0.389, 25.561], [3.116, 5.646, 23.549], [8.628, 3.166, 17.561], [8.414, 3.893, 25.51], [5.348, 5.625, 20.899], [1.869, 5.64, 25.136], [5.973, 3.894, 25.56], [0.394, 9.141, 23.748], [0.368, 8.95, 20.218], [7.119, 5.642, 25.136], [1.869, 2.14, 25.136], [7.781, 9.21, 13.962], [7.118, 2.141, 25.136], [0.724, 3.89, 25.564], [3.164, 3.892, 25.504], [2.059, 9.138, 14.487], [9.32, 7.44, 21.941], [8.366, 2.143, 23.552], [2.027, 5.531, 21.712], [10.145, 2.305, 19.65], [3.166, 7.393, 25.507], [9.781, 7.39, 24.036], [4.533, 3.893, 24.032], [3.496, 5.264, 20.536], [5.555, 3.764, 21.787], [1.635, 3.647, 21.948], [9.025, 5.64, 21.181], [0.394, 5.64, 23.749], [1.838, 0.696, 21.558], [10.049, 9.455, 14.944], [7.112, 8.414, 20.166], [0.393, 2.141, 23.751], [0.542, 2.112, 21.518], [4.856, 0.84, 16.507], [9.762, 0.457, 21.994], [0.725, 7.39, 25.561], [1.87, 9.139, 25.135], [9.782, 3.89, 24.037], [8.295, 8.386, 16.936], [8.415, 7.393, 25.511], [8.415, 0.391, 25.509], [4.863, 0.62, 21.949], [5.475, 9.273, 21.14], [4.533, 0.394, 24.033], [9.226, 4.66, 16.244], [5.644, 9.143, 23.745], [7.179, 10.497, 21.602], [8.366, 5.644, 23.551], [5.241, 0.129, 19.36], [7.273, 0.601, 17.676], [6.69, 2.939, 12.294], [8.016, 4.345, 14.814], [0.542, 6.675, 18.679], [3.991, 0.954, 13.714], [6.292, 5.064, 15.396], [0.227, 3.288, 15.773], [3.64, 8.948, 20.468], [7.504, 5.633, 16.986], [5.678, 10.296, 17.703], [0.246, 9.94, 18.517], [9.719, 6.619, 15.323], [0.327, 5.446, 17.497], [1.763, 0.184, 18.73], [3.33, 6.834, 13.443], [2.666, 3.415, 14.27], [8.753, 8.148, 15.28], [8.712, 1.768, 18.68], [1.078, 5.318, 13.68], [5.951, 8.452, 17.614], [2.32, 6.832, 15.936], [7.438, 2.154, 19.934], [5.933, 5.097, 13.538], [2.108, 1.013, 15.837], [5.239, 8.983, 14.677], [0.46, 5.66, 20.287], [1.936, 2.765, 15.848], [9.056, 10.391, 19.475], [1.625, 7.41, 22.124], [1.837, 6.958, 14.214], [5.146, 7.346, 21.931], [9.945, 0.734, 17.451]]}, "structure_after_r2SCAN": {"cell_angstrom": [10.5, 10.5, 31.0], "elements": "Si Si O O Si O Si O O O O O Si O O O Si O O O O Si O O Si O O O O O Si O O O O O O Si O O Si O O O Si O O O O O O Si O Si O O O Si O Si Si O Si Si Si Si Si O Si O Si O O O O Hf O Hf O O Hf O O Hf Hf Hf O Hf Hf O Hf O O O O O O O O Hf Hf O O O Hf Hf O Hf O O O O O Hf O O Hf Hf O O O Hf O O O O O Hf O O O Hf Hf O O O O Hf Hf Hf O O O O O O O Mo O W O O O W W O O O O O W W O O O O O O O O Mo O O W O O", "tags": "11101100101010010100111100111001100011101110011100100000011110100000011022212222111112112111122221212221221222112112221111211121112221221121212111111111111111111111111111111111", "positions_angstrom": [[0.751, 9.535, 13.707], [4.868, 8.275, 11.353], [9.555, 6.925, 10.303], [8.092, 8.083, 7.904], [0.169, 2.85, 9.265], [6.16, 0.515, 12.035], [3.524, 4.917, 7.929], [3.116, 3.634, 6.984], [0.62, 0.324, 12.75], [4.098, 6.416, 5.437], [2.804, 3.522, 17.163], [0.769, 2.7, 6.008], [3.926, 5.323, 10.868], [2.774, 8.664, 6.407], [2.64, 6.227, 7.57], [7.531, 1.723, 10.005], [5.498, 5.743, 6.069], [3.36, 4.693, 9.494], [1.29, 6.825, 5.481], [4.812, 10.078, 6.001], [6.172, 7.87, 12.271], [6.545, 8.378, 13.781], [4.046, 6.962, 10.835], [9.328, 6.948, 19.13], [6.309, 0.128, 6.195], [5.06, 5.32, 7.576], [5.223, 9.314, 10.122], [7.268, 7.159, 14.676], [8.047, 5.034, 11.576], [6.863, 2.955, 7.638], [2.055, 2.389, 6.964], [5.444, 4.822, 11.038], [0.666, 8.031, 13.074], [10.346, 6.828, 7.822], [1.585, 2.335, 8.522], [8.13, 5.674, 8.916], [3.65, 0.78, 10.999], [10.42, 1.631, 12.027], [5.09, 1.637, 9.259], [6.619, 6.899, 6.013], [1.858, 4.067, 13.013], [0.726, 2.961, 12.6], [0.525, 8.348, 17.57], [3.594, 10.123, 8.436], [2.75, 7.057, 6.176], [10.226, 4.243, 10.103], [5.112, 6.269, 16.053], [0.067, 1.696, 10.409], [6.418, 1.572, 5.436], [9.166, 7.465, 5.581], [8.818, 1.466, 12.285], [3.431, 10.082, 6.83], [10.021, 4.987, 6.071], [7.791, 7.989, 6.296], [2.642, 0.963, 6.466], [6.151, 4.342, 5.462], [6.517, 0.387, 7.78], [4.516, 0.356, 12.317], [4.065, 9.265, 12.358], [4.408, 0.204, 9.674], [6.589, 4.532, 12.131], [9.66, 3.036, 7.991], [8.996, 5.334, 10.307], [9.029, 7.041, 8.743], [10.364, 6.546, 6.211], [6.956, 3.012, 6.005], [6.589, 1.735, 8.666], [8.534, 3.008, 5.609], [9.867, 3.431, 6.416], [2.876, 4.626, 11.906], [7.314, 1.613, 11.649], [7.341, 9.453, 5.743], [6.102, 7.422, 25.517], [8.494, 9.171, 23.51], [3.294, 0.422, 25.464], [2.17, 9.261, 21.484], [5.773, 2.172, 23.706], [9.911, 0.418, 23.995], [6.101, 0.422, 25.517], [3.245, 9.173, 23.508], [7.343, 7.092, 18.561], [3.862, 9.2, 17.029], [9.655, 3.908, 21.885], [6.513, 1.913, 21.696], [4.13, 7.298, 17.454], [7.246, 9.171, 25.094], [5.398, 6.474, 18.919], [3.822, 10.24, 15.225], [4.66, 7.422, 23.99], [2.436, 6.943, 18.676], [8.905, 9.373, 21.224], [5.746, 3.658, 15.913], [7.439, 5.6, 20.186], [5.773, 5.671, 23.705], [3.244, 2.173, 23.508], [0.852, 0.419, 25.52], [3.244, 5.675, 23.508], [8.716, 3.175, 17.509], [8.542, 3.923, 25.469], [5.473, 5.653, 20.874], [1.998, 5.669, 25.095], [6.102, 3.923, 25.519], [0.522, 9.17, 23.707], [0.49, 8.996, 20.176], [7.247, 5.671, 25.095], [1.997, 2.17, 25.095], [7.932, 9.249, 13.883], [7.246, 2.171, 25.096], [0.852, 3.92, 25.523], [3.293, 3.922, 25.463], [2.176, 9.209, 14.473], [9.457, 7.476, 21.9], [8.494, 2.173, 23.511], [2.141, 5.55, 21.68], [10.236, 2.32, 19.605], [3.294, 7.422, 25.466], [9.91, 7.42, 23.995], [4.661, 3.923, 23.991], [3.62, 5.333, 20.508], [5.658, 3.793, 21.752], [1.777, 3.662, 21.912], [9.165, 5.678, 21.153], [0.522, 5.67, 23.708], [1.97, 0.736, 21.505], [10.174, 9.506, 14.949], [7.233, 8.451, 20.142], [0.521, 2.17, 23.71], [0.669, 2.14, 21.474], [4.967, 0.912, 16.499], [9.895, 0.482, 21.954], [0.854, 7.42, 25.52], [1.999, 9.168, 25.094], [9.91, 3.919, 23.996], [8.412, 8.443, 16.898], [8.543, 7.422, 25.47], [8.543, 0.42, 25.468], [4.96, 0.644, 21.91], [5.588, 9.299, 21.116], [4.661, 0.423, 23.992], [9.335, 4.683, 16.232], [5.772, 9.173, 23.704], [7.291, 10.533, 21.587], [8.494, 5.674, 23.51], [5.359, 0.164, 19.333], [7.384, 0.609, 17.632], [6.706, 2.948, 12.289], [8.132, 4.416, 14.79], [0.668, 6.704, 18.639], [4.069, 1.005, 13.686], [6.409, 5.119, 15.38], [0.331, 3.311, 15.754], [3.749, 8.973, 20.448], [7.622, 5.66, 16.971], [5.778, 10.323, 17.675], [0.357, 9.952, 18.477], [9.818, 6.659, 15.302], [0.44, 5.468, 17.456], [1.869, 0.208, 18.652], [3.442, 6.893, 13.42], [2.751, 3.456, 14.248], [8.873, 8.19, 15.243], [8.812, 1.776, 18.636], [1.179, 5.398, 13.706], [6.073, 8.473, 17.61], [2.462, 6.929, 15.913], [7.524, 2.162, 19.875], [6.018, 5.141, 13.524], [2.236, 1.062, 15.844], [5.384, 9.087, 14.634], [0.598, 5.686, 20.24], [2.046, 2.814, 15.838], [9.16, 10.409, 19.434], [1.757, 7.436, 22.084], [1.959, 7.046, 14.203], [5.282, 7.378, 21.897], [10.046, 0.745, 17.414]]}, "run_times": ["melt and quench of 2 cells with the learned potential PET-MAD, 64 runs (176 atoms): 2,081 to 5,469 s each on 4 vCPUs (AMD EPYC, Intel Xeon).", "r²SCAN relaxation, 127 runs (176 atoms): 154 to 815 s each on 16 vCPUs (AMD EPYC, Intel Xeon).", "HSE06 single point, 4 runs (176 atoms): 682 to 804 s each on 16 vCPUs (AMD EPYC, Intel Xeon)."]}